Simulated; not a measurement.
{"material": "amorphous SiO₂/largely crystalline HfO₂ with an oxide layer of 50% B and 50% Sr", "family": "dipole layers between amorphous silica and largely crystalline hafnia", "design": {"dopant": "B", "codopant": "Sr", "share": 50}, "added_cations_1e14_per_cm2": {"B": 3.63, "Sr": 3.63}, "method": "Learned potentials made this structure. NEP89 quenched the two films, and PET-MAD relaxed them, and then, with every mass set to 25 u, melted the middle of the stack at 5000 K, held it at 3200 K for 4.5 ps, cooled it to 1400 K in 9 ps and then to 100 K, and relaxed it. r²SCAN at 500 eV (PAW, Γ point, dipole correction) then relaxed it for up to 12 steps, towards 0.12 eV/Å. Atoms tagged 0 stayed where the potentials put them, and those tagged 2 moved as one body. The undoped stacks' and crystalline oxides' values were calculated beforehand in the DFT code, with the same PAW files. A threshold shift is the vacuum step of a blank, which is the same stack with a layer of HfO₂, less this stack's.", "check_against_measurements": "This method missed its check: for six elements, differences between mean shifts were 0.32 V off, where 0.25 was allowed and predicting no change gives 0.44. That supports a large change's direction, and not its size. The other quantities are unchecked. No measured shift was compared for B. Measured with Sr alone, in other stacks: the most negative of five caps of unknown dose (Kirsch et al., Applied Physics Letters, 2008), whose shifts were 0.25 to 0.6 V in size (Sivasubramani et al., VLSI Symposium 2007).", "limits": "There is no silicon channel, gate metal or fixed charge, and the layer was put at the interface by hand. The potentials have no explicit long-range electrostatics. PET-MAD's energies favour large dipoles more than r²SCAN's do, so it probably exaggerates differences between layers. The slab's free faces can set its gap. The melt's height is fixed by an assumed volume for each oxide, which the added thickness mostly repeats.", "note": "This is one small glass. Its step scatters from glass to glass by 0.6 to 1.2 V, depending on the layer, so only the mean of many is a prediction. A state's shares are as the DFT code divides it among the atoms, and another division would give other shares.", "zero_of_the_shifts": "The blank only adds HfO₂ to HfO₂, which should shift nothing, yet its vacuum step lies 0.26 ± 0.05 V from that of the stack with no layer, for an unknown cause. So the zero of these shifts is unsure by about that much, and those from the blank were mostly more negative than the measured ones.", "threshold_shift_of_all_cells_V": {"mean": -0.779, "standard_error": 0.09, "cells": 127, "mean_from_the_stack_with_no_layer": -0.516}, "r2SCAN": {"vacuum_step_hafnia_less_silica_eV": -0.79, "slab_gap_eV": 4.424, "highest_filled_state_shares": {"O": 0.95, "Si": 0.0, "Hf": 0.05, "Sr": 0.0, "B": 0.0}, "lowest_empty_state_shares": {"O": 0.39, "Si": 0.0, "Hf": 0.6, "Sr": 0.0, "B": 0.0}, "threshold_shift_V": -0.73, "largest_force_left_eV_per_angstrom": 0.097, "dopants": {"B": {"effective_coordination_number": 2.67, "oxygen_bond_angstrom": 1.346, "share_of_its_oxygens_on_Si": 0.09, "share_of_its_oxygens_on_Hf": 0.64}, "Sr": {"effective_coordination_number": 5.35, "oxygen_bond_angstrom": 2.567, "share_of_its_oxygens_on_Si": 0.32, "share_of_its_oxygens_on_Hf": 0.59}}, "Si_O_Si_bridges": 46, "oxygens_on_one_Si": 4, "O_O_bonds": 0}, "structure_from_the_learned_potentials": {"cell_angstrom": [10.5, 10.5, 29.0], "elements": "O Si O Si O O O Si O O Si Si O O Si Si O Si O Si O O O O O O Si O O Si Si O Si O O O O O O O O O Si O Si Si Si Si O O O O O O O O Si Si O O O O Si Si O O Si O O O O Si O O Hf O Hf O O O O O O O Hf Hf O Hf O O O O O O O O O O O Hf O Hf O O O Hf Hf O Hf O Hf O O O O Hf O O O O O Hf Hf Hf O Hf O Hf O O O O O Hf Hf O Hf Hf Hf O Hf O Hf O O Sr O B Sr B B O O O O Sr O O O O Sr B", "tags": "100110101110011100010110001110011100100000011001011110001000101100111110121121111111111222122111222222212111222122212121222111112221211222211122111111111111111111", "positions_angstrom": [[6.261, 1.118, 12.316], [8.084, 5.656, 6.688], [2.458, 1.23, 7.884], [1.429, 2.202, 11.159], [4.088, 6.048, 9.991], [4.621, 7.228, 5.593], [2.2, 3.045, 9.994], [8.967, 0.831, 7.272], [4.074, 7.134, 12.406], [3.599, 9.695, 12.141], [3.579, 3.529, 12.608], [7.81, 8.662, 6.889], [7.625, 8.585, 8.522], [8.371, 6.583, 10.848], [3.203, 6.278, 11.326], [6.511, 9.123, 9.616], [8.011, 5.58, 8.316], [2.859, 3.557, 5.855], [8.404, 7.239, 6.361], [8.56, 6.379, 12.5], [5.014, 1.647, 7.33], [9.549, 7.681, 12.956], [10.497, 2.702, 11.738], [6.356, 9.006, 6.257], [0.539, 3.223, 8.052], [4.599, 8.04, 8.056], [6.294, 2.458, 11.402], [9.408, 4.317, 10.053], [7.368, 6.356, 13.514], [5.016, 5.669, 6.007], [3.93, 6.607, 8.482], [5.478, 8.288, 10.551], [1.245, 7.376, 9.325], [2.86, 4.877, 12.065], [9.648, 1.973, 6.323], [4.716, 5.544, 7.585], [1.205, 0.758, 10.497], [10.43, 6.488, 9.04], [6.643, 5.344, 5.923], [5.637, 10.237, 8.846], [2.336, 6.854, 8.24], [2.965, 3.714, 7.466], [6.07, 1.26, 8.477], [7.765, 3.097, 11.664], [4.717, 8.607, 11.996], [10.417, 3.417, 6.534], [4.815, 8.59, 6.527], [9.719, 9.287, 12.572], [9.85, 0.458, 8.566], [9.928, 9.553, 11.016], [8.397, 10.108, 13.081], [2.523, 2.262, 12.388], [1.839, 7.037, 10.826], [3.967, 4.629, 5.26], [7.546, 1.38, 7.83], [0.984, 8.976, 9.132], [7.009, 10.198, 12.266], [3.644, 0.997, 6.742], [3.87, 9.921, 6.312], [9.304, 4.615, 6.303], [5.033, 3.339, 11.928], [1.226, 3.705, 5.551], [9.035, 5.809, 9.554], [9.256, 3.74, 11.544], [8.76, 9.914, 6.484], [3.258, 1.998, 5.495], [0.198, 10.226, 9.753], [6.008, 9.102, 12.955], [6.037, 2.173, 9.823], [9.422, 4.964, 12.599], [7.393, 9.911, 10.727], [2.073, 2.758, 8.418], [8.534, 7.801, 20.063], [3.257, 9.111, 21.918], [1.679, 3.645, 18.444], [10.384, 6.362, 15.564], [1.505, 7.997, 22.204], [1.516, 7.81, 20.015], [8.508, 2.492, 20.054], [3.03, 7.587, 17.802], [5.069, 10.471, 19.908], [10.3, 7.807, 18.068], [3.589, 4.929, 18.433], [6.476, 4.932, 18.383], [3.404, 0.926, 19.626], [3.128, 6.54, 19.593], [4.967, 2.552, 20.042], [10.255, 0.084, 23.307], [8.504, 4.181, 23.733], [5.003, 4.181, 23.74], [4.981, 7.259, 19.989], [8.507, 1.375, 23.682], [1.507, 9.435, 23.73], [6.957, 10.286, 17.892], [8.656, 8.846, 16.032], [1.355, 5.277, 19.598], [10.254, 9.111, 21.917], [8.504, 9.433, 23.733], [5.004, 6.624, 23.683], [3.256, 5.331, 23.309], [10.252, 1.334, 21.722], [3.257, 0.08, 23.309], [1.502, 6.625, 23.676], [8.563, 10.458, 19.865], [1.501, 1.377, 23.679], [10.251, 1.179, 19.591], [10.175, 6.458, 19.566], [1.51, 2.519, 20.116], [6.755, 0.082, 23.309], [3.257, 3.861, 21.918], [8.503, 2.746, 22.207], [10.235, 10.388, 17.976], [6.751, 3.862, 21.919], [3.257, 1.334, 21.727], [5.005, 9.432, 23.736], [5.054, 3.468, 18.207], [6.75, 6.585, 21.727], [1.549, 0.03, 19.734], [6.752, 9.113, 21.917], [3.216, 2.322, 18.084], [10.254, 6.583, 21.722], [8.504, 7.996, 22.206], [6.753, 5.33, 23.311], [1.348, 9.153, 18.239], [8.162, 3.858, 16.224], [8.512, 9.107, 18.221], [1.333, 4.805, 16.672], [10.349, 8.368, 15.255], [1.508, 4.183, 23.732], [3.256, 6.584, 21.725], [5.008, 1.375, 23.685], [4.342, 1.561, 15.089], [8.506, 6.622, 23.677], [8.42, 3.752, 18.437], [6.863, 6.545, 19.561], [10.256, 3.859, 21.918], [5.005, 7.994, 22.208], [1.506, 2.745, 22.205], [10.256, 5.331, 23.306], [4.442, 8.566, 16.122], [6.781, 0.938, 19.575], [10.293, 2.761, 18.198], [5.004, 2.744, 22.209], [6.753, 1.336, 21.725], [1.403, 9.072, 16.131], [3.411, 5.87, 15.912], [0.369, 9.633, 13.647], [4.351, 2.883, 15.179], [6.226, 10.321, 15.642], [7.788, 2.816, 15.584], [0.15, 5.492, 16.601], [6.817, 2.404, 18.097], [3.722, 3.742, 14.209], [4.868, 3.686, 16.183], [8.553, 5.227, 19.833], [7.672, 6.305, 15.87], [3.342, 9.896, 17.9], [7.468, 1.809, 14.944], [7.213, 7.52, 17.909], [9.73, 5.347, 17.64], [2.67, 0.024, 14.107], [3.732, 8.734, 17.234]]}, "structure_after_r2SCAN": {"cell_angstrom": [10.5, 10.5, 29.0], "elements": "O Si O Si O O O Si O O Si Si O O Si Si O Si O Si O O O O O O Si O O Si Si O Si O O O O O O O O O Si O Si Si Si Si O O O O O O O O Si Si O O O O Si Si O O Si O O O O Si O O Hf O Hf O O O O O O O Hf Hf O Hf O O O O O O O O O O O Hf O Hf O O O Hf Hf O Hf O Hf O O O O Hf O O O O O Hf Hf Hf O Hf O Hf O O O O O Hf Hf O Hf Hf Hf O Hf O Hf O O Sr O B Sr B B O O O O Sr O O O O Sr B", "tags": "100110101110011100010110001110011100100000011001011110001000101100111110121121111111111222122111222222212111222122212121222111112221211222211122111111111111111111", "positions_angstrom": [[6.344, 1.131, 12.3], [8.084, 5.656, 6.688], [2.458, 1.23, 7.884], [1.447, 2.214, 11.157], [4.099, 6.059, 9.99], [4.621, 7.228, 5.593], [2.208, 3.062, 9.988], [8.967, 0.831, 7.272], [4.093, 7.152, 12.405], [3.672, 9.715, 12.041], [3.624, 3.542, 12.575], [7.81, 8.662, 6.889], [7.625, 8.585, 8.522], [8.377, 6.6, 10.81], [3.215, 6.293, 11.322], [6.524, 9.126, 9.601], [8.011, 5.58, 8.316], [2.859, 3.557, 5.855], [8.404, 7.239, 6.361], [8.595, 6.421, 12.448], [5.014, 1.647, 7.33], [9.634, 7.679, 12.88], [10.522, 2.726, 11.74], [6.356, 9.006, 6.257], [0.539, 3.223, 8.052], [4.599, 8.04, 8.056], [6.332, 2.466, 11.381], [9.435, 4.322, 10.039], [7.388, 6.432, 13.446], [5.016, 5.669, 6.007], [3.93, 6.607, 8.482], [5.534, 8.245, 10.525], [1.246, 7.379, 9.326], [2.887, 4.889, 12.058], [9.648, 1.973, 6.323], [4.716, 5.544, 7.585], [1.213, 0.781, 10.476], [10.43, 6.488, 9.04], [6.643, 5.344, 5.923], [5.637, 10.237, 8.846], [2.336, 6.854, 8.24], [2.965, 3.714, 7.466], [6.07, 1.26, 8.477], [7.785, 3.133, 11.636], [4.772, 8.609, 11.954], [10.417, 3.417, 6.534], [4.815, 8.59, 6.527], [9.788, 9.289, 12.548], [9.85, 0.458, 8.566], [9.918, 9.579, 10.987], [8.442, 10.077, 13.05], [2.562, 2.279, 12.369], [1.847, 7.041, 10.825], [3.967, 4.629, 5.26], [7.546, 1.38, 7.83], [0.984, 8.976, 9.132], [7.069, 10.201, 12.21], [3.644, 0.997, 6.742], [3.87, 9.921, 6.312], [9.304, 4.615, 6.303], [5.061, 3.346, 11.87], [1.226, 3.705, 5.551], [9.044, 5.807, 9.544], [9.279, 3.76, 11.536], [8.76, 9.914, 6.484], [3.258, 1.998, 5.495], [0.21, 10.237, 9.744], [6.067, 9.107, 12.887], [6.058, 2.176, 9.81], [9.432, 4.995, 12.575], [7.421, 9.942, 10.67], [2.073, 2.758, 8.418], [9.078, 7.884, 19.744], [3.8, 9.203, 21.604], [2.236, 3.754, 18.13], [10.809, 6.359, 15.254], [2.048, 8.089, 21.889], [2.029, 7.905, 19.695], [9.056, 2.584, 19.746], [3.545, 7.688, 17.51], [5.575, 10.577, 19.596], [10.822, 7.881, 17.699], [4.154, 5.029, 18.146], [7.039, 5.033, 18.027], [3.925, 1.045, 19.311], [3.664, 6.635, 19.283], [5.51, 2.656, 19.713], [10.799, 0.176, 22.992], [9.047, 4.273, 23.418], [5.546, 4.273, 23.426], [5.517, 7.332, 19.686], [9.05, 1.467, 23.367], [2.05, 9.527, 23.416], [7.459, 10.371, 17.635], [9.088, 8.925, 15.81], [1.895, 5.376, 19.288], [10.798, 9.203, 21.603], [9.047, 9.525, 23.418], [5.548, 6.716, 23.368], [3.8, 5.423, 22.994], [10.795, 1.426, 21.408], [3.8, 0.172, 22.995], [2.045, 6.717, 23.361], [9.091, 10.56, 19.58], [2.044, 1.469, 23.365], [10.787, 1.269, 19.283], [10.706, 6.54, 19.248], [2.081, 2.615, 19.794], [7.298, 0.174, 22.994], [3.801, 3.953, 21.603], [9.046, 2.838, 21.892], [10.756, 10.465, 17.684], [7.294, 3.954, 21.605], [3.8, 1.426, 21.412], [5.549, 9.524, 23.422], [5.605, 3.569, 17.869], [7.293, 6.677, 21.412], [2.083, 0.126, 19.432], [7.296, 9.205, 21.602], [3.765, 2.43, 17.742], [10.798, 6.675, 21.408], [9.047, 8.089, 21.892], [7.297, 5.422, 22.996], [1.873, 9.234, 17.965], [8.762, 3.88, 15.928], [9.008, 9.204, 17.96], [1.879, 4.926, 16.372], [10.785, 8.375, 15.124], [2.051, 4.275, 23.418], [3.799, 6.676, 21.411], [5.552, 1.467, 23.37], [4.78, 1.627, 14.899], [9.05, 6.714, 23.362], [8.976, 3.829, 18.14], [7.394, 6.612, 19.265], [10.799, 3.951, 21.603], [5.548, 8.086, 21.893], [2.05, 2.837, 21.891], [10.799, 5.423, 22.991], [4.915, 8.627, 15.798], [7.296, 1.048, 19.283], [10.854, 2.842, 17.892], [5.547, 2.836, 21.895], [7.297, 1.428, 21.41], [1.912, 9.129, 15.841], [3.961, 6.052, 15.528], [0.527, 9.655, 13.507], [4.74, 2.944, 14.988], [6.708, 10.366, 15.41], [8.366, 2.826, 15.322], [0.664, 5.543, 16.301], [7.361, 2.496, 17.786], [3.854, 3.74, 14.16], [5.422, 3.8, 15.844], [9.091, 5.308, 19.54], [8.101, 6.295, 15.71], [3.837, 10.006, 17.546], [8.031, 1.816, 14.699], [7.693, 7.625, 17.644], [10.271, 5.409, 17.367], [2.97, 0.125, 14.09], [4.218, 8.826, 16.912]]}, "run_times": ["melt and quench of 2 cells with the learned potential PET-MAD, 64 runs (162 atoms): 2,868 to 6,389 s each on 4 vCPUs (AMD EPYC).", "r²SCAN relaxation, 128 runs (162 atoms): 114 to 1,656 s each on 16 vCPUs (AMD EPYC, Intel Xeon).", "HSE06 single point, 4 runs (162 atoms): 556 to 766 s each on 16 vCPUs (AMD EPYC, Intel Xeon)."]}